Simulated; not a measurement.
{"formula": "AcAlOsO6", "space_group": "P312", "property": "effective masses", "method": {"name": "r²SCAN without spin–orbit coupling or phonons, as the bare bands' conductivity masses, averaged over each edge's carriers at 300 K", "program": "The DFT code and BoltzTraP2 26.3.1"}, "notes": ["A carrier's mass is the harmonic mean over directions.", "The distance to the next band is the least at one k-point, among the states within 0.1 eV of the edge.", "The masses are averaged over magnetic domains.", "Spin–orbit coupling on its heavy atoms can change the masses markedly.", "The moments are held in their order, which a real crystal may have lost at 300 K. Another order, even of nearly the same energy, can halve or double a heavy mass.", "The magnetic cell is 4 times as large as the crystal's primitive cell. That folds the bands, so the next band can be the same one, brought from another wavevector.", "The remaining notes are on the crystal's structure and ground state.", "The magnetic orders were compared without spin–orbit coupling, which is strong on Os, and can change which is lowest.", "r²SCAN can choose the wrong magnetic order, or give one to a crystal that really has none."], "caution": "Some of these results are doubtful; see the notes after them.", "structure": {"cell": {"a": 5.09, "c": 5.349}, "sites": [["Al", "1a", 0, 0, 0], ["Ac", "1d", "1/3", "2/3", 0.5], ["Os", "1e", "2/3", "1/3", 0], ["O", "6l", 0.331, 0.0511, 0.7996]], "relaxed_in": "r²SCAN", "starting_structure": "a calculated one from the Alexandria database"}, "values": {"electron_mass_mₑ": 2.9, "electron_masses_by_direction_mₑ": {"in the ab plane": 3.6, "along c": 2.1}, "electron_density_of_states_mass_mₑ": 2.8, "effective_density_of_conduction_states_at_300_K_per_cm3": 1.2e+20, "distance_to_the_next_conduction_band_of_its_spin_eV": 0.02, "hole_mass_mₑ": 15, "hole_masses_by_direction_mₑ": {"in the ab plane": 20, "along c": 9.8}, "hole_density_of_states_mass_mₑ": 17, "effective_density_of_valence_states_at_300_K_per_cm3": 1.7e+21, "distance_to_the_next_valence_band_of_its_spin_eV": 0.01}, "ground_state": {"method": "r²SCAN", "program": "dft", "energy_above_hull_meV_per_atom": 20, "magnetic_order": "antiferromagnetic"}, "notes_on_the_results": {"notes": ["The gap of these bands, 0.37 eV, is well under HSE06's, 1.55, but HSE06 can overstate the gaps of such compounds, so either may be the nearer.", "The real crystal may be a metal, without these band edges.", "The remaining notes are on the crystal's structure and ground state.", "In its magnetic order, a distortion strains the crystal by up to 2.4% and shifts atoms by up to 0.07 Å, which is averaged out in the structure that is given.", "The ground state's band edges weren't searched for again with spin–orbit coupling, so its gap with that may be too wide.", "Without a U, the gap in r²SCAN of a compound with moments on an open d shell can be several times too narrow."], "on_the_method": {"known_error": "We have no test on magnets or on bands as narrow as its holes', whose masses depend strongly on the functional, and whose real carriers often hop as small polarons."}}, "run_times": {"this_property": ["r²SCAN single point with band energies, 6 runs (36 atoms, 98 k-points, spin-polarised): from 1.8 min (bands at 5 k-points) to 14 min (bands at 240 k-points) on 16 vCPUs (Intel Xeon), summing to 49 min.", "BoltzTraP2, band interpolation and Boltzmann transport (36 atoms, 12 bands, 251 irreducible k-points): 6 s on 4 vCPUs (Intel Xeon).", "Together these used 13 vCPU-hours."]}}